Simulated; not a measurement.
{"formula": "NiTeS2", "space_group": "R-3m", "property": "band gap", "method": {"name": "HSE06, without phonons or spin–orbit coupling", "program": "dft", "known_error": "In our tests HSE06 left no gap in two magnets that are measured to have one of about 1 eV or more."}, "notes": ["The calculation keeps the crystal's symmetry, so it could miss a gap that needs orbitals or charges to order, or atoms to pair.", "The remaining notes are on the crystal's structure and ground state.", "Without a U, r²SCAN can turn an insulating sulfide or selenide with moments into a metal, as r²SCAN did GaV₄S₈ in our tests, though most such metals had no gap in HSE06 either.", "r²SCAN can give a metal moments that are too large, or that the real one lacks, and can choose the wrong order."], "structure": {"cell": {"a": 3.481, "c": 22.796}, "sites": [["Ni", "3a", 0, 0, 0], ["Te", "3b", 0, 0, 0.5], ["S", "6c", 0, 0, 0.3855]], "relaxed_in": "r²SCAN", "starting_structure": "a calculated one from the Alexandria database"}, "values": {"band_gap_eV": 0.0}, "ground_state": {"method": "r²SCAN", "program": "dft", "energy_above_hull_meV_per_atom": 120, "band_gap_eV": 0.0, "band_gap_with_spin_orbit_eV": 0.0, "magnetic_order": "antiferromagnetic"}, "run_times": {"this_property": ["HSE06 single point with band energies, 2 runs (8 atoms, 135 k-points, bands at 6 k-points, spin-polarised): 53 to 64 s each on 16 vCPUs (AMD EPYC).", "PBEsol+U single point, 6 runs (8 atoms, 25 k-points, spin-polarised): 5 to 9 s each on 4 vCPUs (AMD EPYC), summing to 40 s.", "PBEsol+U search for the lowest filling of the orbitals (8 atoms, 25 k-points, spin-polarised, light settings): 6 s on 4 vCPUs (AMD EPYC).", "Together these used 34 vCPU-minutes."]}}